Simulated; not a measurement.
{"series": "Core levels of the products of the adsorption of the hydrogen halides on bare In₀.₅Ga₀.₅As(110)", "what_changes": "the halogen", "about": "These values are gathered from the members' own records, and the series may have further members that aren't given here. A pair of members is compared in the methods that have both. The methods disagree on it if two put it in opposite orders, each by more than any stated margin, and it's otherwise too close to tell if one is within that margin. Signs are counted likewise. A percentage is null where the mean size is within the margin. Agreement between methods doesn't show that they're right.", "quantities": [{"quantity": "shift of the named atom's line from the free molecule's, in eV", "methods_and_checks": ["Plane-wave PAW DFT in VASP 6.6.1, as the difference of total energies with and without a core hole, corrected on a surface for the hole's periodic images. Each functional takes the same structure, which r²SCAN+rVV10 in our DFT code relaxed, mostly from a learned potential's proposal. Each element's binding energies are tied to one measured line, so the functionals' agreement on their size shows little, and it's their changes between members that test them. The runs have a frozen core, and on our test molecules r²SCAN's 2p shifts of Al, Si, P and S were on average 6 to 7% larger than all-electron PySCF's, by up to 0.6 eV, and some metals' were off by as large a share or more. A small shift whose initial- and final-state parts nearly cancel can be off by a larger one. A member with unlike atoms of an element gives the sort that its note names. Unless the quantity names an element, that atom can be of another element from one member to the next, as the one that binds comes first. Outside metals each face has its own zero, its vacuum level, so a change of binding energy between faces includes that of their potentials, and spectra wouldn't show it as it stands. Members can differ in their site and coverage, and their own records have the known errors."], "members": [{"member": "HCl", "note": "2p3/2 of Cl, bonded to In of the surface; counted from free HCl's Cl bonded to H; its sort is unchecked against measurements", "r²SCAN": -5.04, "HSE06": -5.09, "PBEsol": -5.0}, {"member": "HBr", "note": "3d5/2 of Br, bonded to In of the surface; counted from free HBr's Br bonded to H; its sort is unchecked against measurements", "r²SCAN": -4.5, "HSE06": -4.53, "PBEsol": -4.46}], "agreement": {"margin": 0.1, "all methods": {"on_each_member's_sign": {"agree": 2, "disagree": 0}, "on_each_pair's_order": {"agree": 1, "disagree": 0}}, "HSE06 against r²SCAN": {"on_each_member's_sign": {"agree": 2, "disagree": 0}, "on_each_pair's_order": {"agree": 1, "disagree": 0}, "mean_difference": -0.04, "mean_absolute_difference_as_percent_of_the_mean_size": 0.8, "mean_absolute_difference_in_changes_between_members_as_percent_of_their_mean_size": 3.7}, "PBEsol against r²SCAN": {"on_each_member's_sign": {"agree": 2, "disagree": 0}, "on_each_pair's_order": {"agree": 1, "disagree": 0}, "mean_difference": 0.04, "mean_absolute_difference_as_percent_of_the_mean_size": 0.8, "mean_absolute_difference_in_changes_between_members_as_percent_of_their_mean_size": 0.0}}}, {"quantity": "shift from the substrate's own line, of a surface atom that the species has changed, in eV", "methods_and_checks": ["Plane-wave PAW DFT in VASP 6.6.1, as the difference of total energies with and without a core hole, corrected on a surface for the hole's periodic images. Each functional takes the same structure, which r²SCAN+rVV10 in our DFT code relaxed, mostly from a learned potential's proposal. Each element's binding energies are tied to one measured line, so the functionals' agreement on their size shows little, and it's their changes between members that test them. The runs have a frozen core, and on our test molecules r²SCAN's 2p shifts of Al, Si, P and S were on average 6 to 7% larger than all-electron PySCF's, by up to 0.6 eV, and some metals' were off by as large a share or more. A small shift whose initial- and final-state parts nearly cancel can be off by a larger one. A member with unlike atoms of an element gives the sort that its note names. Unless the quantity names an element, that atom can be of another element from one member to the next, as the one that binds comes first. Outside metals each face has its own zero, its vacuum level, so a change of binding energy between faces includes that of their potentials, and spectra wouldn't show it as it stands. Members can differ in their site and coverage, and their own records have the known errors."], "members": [{"member": "HCl", "note": "3d5/2 of surface In bonded to 3 As, and to Cl of the species; its sort is unchecked against measurements", "r²SCAN": -0.2, "HSE06": -0.18, "PBEsol": -0.18}, {"member": "HBr", "note": "3d5/2 of surface In bonded to 3 As, and to Br of the species; its sort is unchecked against measurements", "r²SCAN": -0.18, "HSE06": -0.17, "PBEsol": -0.16}], "agreement": {"margin": 0.1, "all methods": {"on_each_member's_sign": {"agree": 2, "disagree": 0}, "on_each_pair's_order": {"agree": 0, "disagree": 0, "too_close_to_tell": 1}}, "HSE06 against r²SCAN": {"on_each_member's_sign": {"agree": 2, "disagree": 0}, "on_each_pair's_order": {"agree": 0, "disagree": 0, "too_close_to_tell": 1}, "mean_difference": 0.015, "mean_absolute_difference_as_percent_of_the_mean_size": 7.9, "mean_absolute_difference_in_changes_between_members_as_percent_of_their_mean_size": null}, "PBEsol against r²SCAN": {"on_each_member's_sign": {"agree": 2, "disagree": 0}, "on_each_pair's_order": {"agree": 0, "disagree": 0, "too_close_to_tell": 1}, "mean_difference": 0.02, "mean_absolute_difference_as_percent_of_the_mean_size": 10.5, "mean_absolute_difference_in_changes_between_members_as_percent_of_their_mean_size": null}}}]}